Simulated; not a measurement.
{"formula": "BaNiSn3", "space_group": "I4mm", "property": "Bader charges", "method": {"name": "r²SCAN, with Bader's analysis of the density", "program": "our DFT code", "known_error": "In our tests on over 100 crystals, our DFT code's and VASP's mean charges of an element differed by 0.01 e in the median, and by about 0.3 e at most, in perchlorates, where our DFT code's match a calculation with all the electrons."}, "notes": ["Sites are numbered by element in the order of the structure's list, and are given only where an element's atoms differ by 0.05 e or more.", "A Bader charge is not an oxidation state: in a salt it's usually smaller, and in an alloy it also counts how the atoms share the space.", "Our own script averages the atoms' charges, and gives any maximum of the density on a bond between two like atoms of a non-metal or metalloid to those atoms.", "Electrons between the atoms, as in an electride, count as an atom's unless the density has a maximum there.", "The values leave out spin–orbit coupling."], "structure": {"cell": {"a": 4.833, "c": 10.97}, "sites": [["Ba", "2a", 0, 0, 0], ["Ni", "2a", 0, 0, 0.3415], ["Sn", "2a", 0, 0, 0.5738], ["Sn", "4b", 0, 0.5, 0.2511]], "relaxed_in": "r²SCAN", "starting_structure": "a calculated one from the Materials Project"}, "values": {"mean_charges_e": {"Ba": 1.21, "Ni": -0.51, "Sn": -0.23}, "charges_of_unlike_sites_e": {"Sn1": -0.39, "Sn2": -0.15}, "mean_basin_volumes_Å3": {"Ba": 26.5, "Ni": 17.8, "Sn": 27.9}}, "ground_state": {"method": "r²SCAN", "program": "our DFT code", "energy_above_hull_meV_per_atom": 10, "magnetic_order": "none"}, "run_times": {"this_property": ["Our DFT code, r²SCAN single point with Bader charges (5 atoms, 800 k-points): 34 s on 4 vCPUs (AMD EPYC)."]}}